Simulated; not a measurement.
{"formula": "Pd2CuAg", "space_group": "P4/mmm", "property": "orbital make-up of the electronic states", "method": {"name": "r²SCAN, with Löwdin's projections of the states", "program": "our DFT code", "known_error": "In our tests on 61 crystals, our DFT code and VASP agreed within 0.05 eV on a centre and 1 point on a share nine times in ten, but another choice of orbitals often changes a share by 10 to 60% of itself, and typically moves a centre by 0.1 eV, or by 0.3 for an early metal's d and 0.7 for a metal's p."}, "notes": ["Our DFT code projects the states on free atoms' orbitals, made orthogonal by Löwdin's method, and our own script averages over energy, so counts and shares are approximate.", "A shell's centre is the mean energy of the middle 80% of its filled states, over all its element's atoms, and its marks are the means around their 10% and 90% points. Its count includes its share of the bonds, so a formally empty shell has one too.", "Energies are from the Fermi level, and states are counted down to −12 eV. A shell may have gaps between its marks, so its centre is a mean and needn't be a level. Weight in a distant band can pull a mark far out, and the centre too.", "Densities of states are of both spins, and are converged to about 5%, except beside narrow peaks and in dips. Those at the Fermi level are averaged over about 0.1 eV, so beside a steep edge they take in its tail.", "The rest of the states lies in shells that aren't named, such as most elements' outer s, or in no orbital, as between the atoms. Most metals' empty p shells aren't projected on, so their neighbours' counts and shares take in part of that weight."], "structure": {"cell": {"a": 2.825, "c": 7.335}, "sites": [["Pd", "2g", 0, 0, 0.2253], ["Cu", "1c", 0.5, 0.5, 0], ["Ag", "1d", 0.5, 0.5, 0.5]], "relaxed_in": "r²SCAN", "starting_structure": "a calculated one, made by putting other elements into a structure from the Materials Project or the Crystallography Open Database and relaxing it with the learned potential PET-OMat"}, "values": {"filled_shells": {"Pd 4d": {"electrons_per_atom": 9.5, "centre_eV": -2.25, "lower_mark_eV": -4.5, "upper_mark_eV": -0.6}, "Cu 3d": {"electrons_per_atom": 9.8, "centre_eV": -2.11, "lower_mark_eV": -3.7, "upper_mark_eV": -0.7}, "Ag 4d": {"electrons_per_atom": 9.8, "centre_eV": -4.31, "lower_mark_eV": -5.5, "upper_mark_eV": -2.3}}, "states_at_the_fermi_level_per_eV_per_atom": 0.45, "mean_states_per_eV_per_atom_in_ranges_from_the_fermi_level": {"−1.5 to 0 eV": 1.93, "−0.3 to 0 eV": 0.62, "0 to 0.3 eV": 0.4, "0 to 1.5 eV": 0.27}, "shares_at_the_fermi_level_percent": {"Pd 4d": 54, "Cu 3d": 13, "Ag 4d": 4, "the rest": 29}, "states_at_the_fermi_level_per_eV_per_atom_of_its_element": {"Pd 4d": 0.49, "Cu 3d": 0.24, "Ag 4d": 0.065}}, "ground_state": {"method": "r²SCAN", "program": "our DFT code", "energy_above_hull_meV_per_atom": 15, "magnetic_order": "none"}, "notes_on_the_results": {"notes": ["Within 1.5 eV of the Fermi level the density of states, per eV and atom and averaged over about 0.1 eV, is highest (3.35) at −1.30 eV. It stays above half of that from −1.58 to −0.83 eV, which reaches beyond those 1.5 eV. Within 1.5 eV of the Fermi level it is lowest (0.21) at the upper end of that range."]}, "run_times": {"this_property": ["Our DFT code, r²SCAN single point with density of states (4 atoms, 845 k-points, 4,761-point k-mesh for the density of states): 25 s on 4 vCPUs (AMD EPYC)."]}}